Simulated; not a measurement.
{"formula": "RbPbIrBr6", "space_group": "P-31c", "property": "Mössbauer parameters", "of": {"nucleus": "193Ir"}, "method": {"name": "r²SCAN+rVV10", "program": "dft", "known_error": "These runs use's own PAW data, which differ from the ground state's."}, "notes": ["Spin–orbit coupling is left out, which can move the gradients at and beside Pb and Ir. In our tests it moved some heavy elements' by next to nothing, and Bi's in Bi₂Se₃ by over half.", "The remaining notes are on the crystal's structure and ground state.", "Without spin–orbit coupling, the gap in r²SCAN+rVV10 of a compound of Pb, Bi or Po can be far wider than the real one, as it is in PbTe and Bi₂Te₃.", "With spin–orbit coupling a gap in r²SCAN+rVV10 is usually too narrow, so it needn't be nearer the real one than the gap without."], "structure": {"cell": {"a": 7.361, "c": 13.434}, "sites": [["Rb", "2b", 0, 0, 0], ["Pb", "2c", "1/3", "2/3", 0.25], ["Ir", "2d", "2/3", "1/3", 0.25], ["Br", "12i", 0.0547, 0.3984, 0.6397]], "relaxed_in": "r²SCAN+rVV10", "starting_structure": "a calculated one from the Alexandria database"}, "values": {"sites": {"Ir": {"isomer_shift_mm_per_s": -2.01, "quadrupole_splitting_mm_per_s": 0.27, "Vzz_1e21_V_per_m2": 1.74, "asymmetry": 0, "Vzz_axis": "along c"}}}, "ground_state": {"method": "r²SCAN+rVV10", "program": "dft", "energy_above_hull_meV_per_atom": 88, "magnetic_order": "none"}, "notes_on_the_results": {"notes": ["The parameters are for atoms at rest. Velocities are for the γ ray of 73 keV. The splitting has the sign of eQVzz, for the ground level's tabulated quadrupole moment Q of +751 mb (Stone, IAEA, INDC(NDS)-0833, 2021).", "By Löwdin's projections in the DFT code, Ir's d orbitals hold 7.78 electrons, and dxy + dx²−y² − (dxz + dyz)/2 − dz² is +0.04, with z along the axis of Vzz. These counts move charge from anions to cations, so they compare only between sites with like neighbours, and to about 0.03 electron. A positive imbalance makes Vzz more positive, but uneven p orbitals, which aren't counted, often outweigh it.", "The isomer shift is against Ir metal, from the density at the nucleus by a straight line that is fitted to the measured shifts of 7 sites. So few sites make the known error itself unsure, and five of them are complex ions, which we calculated in salts of our own choice."]}, "run_times": {"this_property": ["r²SCAN+rVV10 single point with electric field gradients (18 atoms, 75 k-points): 14 s on 4 vCPUs (Intel Xeon).", "r²SCAN+rVV10 single point (18 atoms, 75 k-points): 19 s on 16 vCPUs (Intel Xeon).", "Together these used 6.0 vCPU-minutes."]}}